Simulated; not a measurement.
{"title": "A matched pair for the selective deposition of SiO₂: SiH(NMe₂)₃, with no inhibitor, on W(110) and on Si₃N₄", "precursor": "SiH(NMe₂)₃ [tris(dimethylamino)silane]", "series": ["Selective deposition: each precursor, with no inhibitor, on two surfaces. The first is bare W(110), and the second is amorphous Si₃N₄ with 4.3 NH₂ and 4.3 NH per nm²"], "method": "Plane-wave PAW DFT, on periodic slabs. Learned potentials quenched any glass and proposed the poses and paths, and r²SCAN+rVV10 refined the lowest, so it gives the structures, bond lengths and charges. The other functionals' energies are single points on those structures, with hybrids only where the slab has a gap. A lower pose or path may exist, and only a few sorts of first reaction were searched.", "known_errors": "Such calculations failed our test of whether they predict a measured selectivity. A kinetic rule, which we fixed beforehand, turned their energies into a call of growth on one surface, on the other, or with no selectivity. It was right for 22 of 50 published cases (44%), where always saying “no selectivity” is right for 25. Of the 25 selective cases it got 6 and had 3 backwards, and it called 9 of the other 25 selective. Where all the functionals agreed it was right for 19 of 38. On 24 further cases it got 11, as does that same guess. This tests the slabs, the energies and that rule together, and says nothing of any one energy's accuracy. The simpler comparisons of rates that are given here weren't tested themselves, and neither they nor the methods' agreement should be read as a forecast of whether or where a film grows. Each surface is one small, ideal patch, which is taken to stay as it is. A rate is that of the most reactive site that was found, however scarce, so a face with few such sites can seem as reactive as one with many. Steps, grain boundaries, dirt, later reactions, the precursor's decomposition in the gas and the growth of nuclei are left out, so a ratio of first steps' rates isn't a film's selectivity. This method's transition states missed our check against measurements: r²SCAN+rVV10 put 18 of 19, mostly of small molecules on silicon and metals, lower against the gas than experiments do, and was off by 0.38 eV on average (76% of their mean size, or 3.7 decades in a rate at 250 °C), and rev-vdW-DF2 by 0.30 eV (59%). A second check judged r²SCAN+rVV10's mean errors by pass marks that we fixed beforehand. Its measurements are mostly of small molecules, and its desorptions mostly of weakly bound ones, near 200 K. The 55 free-energy barriers to desorption from metals were 22% off, mostly too high, which passes, but is no better than guessing one value for all (rev-vdW-DF2 was 30% off, mostly too low, and misses). Without Au and Ag r²SCAN+rVV10's error is 32%, which would miss. The 31 on bare oxides and graphite were 18% off, which passes (rev-vdW-DF2 was 29% off, and misses). The 20 prefactors of desorption were 1.5 decades off, mostly too high, which only just passes, but is no better than guessing one value for all. The 16 free-energy barriers to a first reaction on metals were 26% off, mostly too low, which misses (rev-vdW-DF2 was 26% off, mostly too low, and misses). The 14 free-energy barriers to a layer's decomposition on metals were 51% off, mostly too high, which misses, and is no better than guessing one value for all (rev-vdW-DF2 was 50% off, and misses). The worst was four times too high, in a perfect layer that left its fragments no free site, and 3 more layers gave no value. The 10 chances that a precursor reacts at a collision were 4.2 decades off, too high in 8, which misses, and is no better than guessing one value for all (rev-vdW-DF2 was 4.0 decades off, too high in 8, and misses). About half of those references are our estimates from the dose that saturates a face, whereas the calculation is for its best site. The 12 chances that H₂ or CH₄ reacts at a collision with a metal were 1.6 decades off, too high in 12, which passes (rev-vdW-DF2 was 1.0 decades off, too high in 10, and passes). The 43 full layers' densities were 27% off, which misses. On metals the outcome was right for 42 of 43 molecules that react on heating, and 18 of 27 that leave whole, which misses. Another 5 of its slowest cases hadn't ended. No rate was checked for a precursor of Mo, Ru or Hf, on a native oxide, or for any precursor on a layer. The Si₃N₄ slab isn't in its lowest form. The values here count from the slab as it was prepared, unless they say otherwise.", "definitions": "Energies are electronic ones, in eV, with no zero-point term. A binding energy, a top and a reaction energy count from the surface and the molecule apart, and are negative where they lie lower. A reaction's top is its highest saddle, or what stands in for one, and its products may lie higher still. Its barrier is that top above the whole molecule's bound state, as it's given. No barrier was searched between that state and the gas or a path's start, so the desorption barrier is taken as the binding's size. A reaction's values are those of the site where its path was followed, and its product may lie lower at another. A table of the fastest reaction's rates takes each method's own fastest at each temperature. A star marks what is bound to the surface, and ·H a molecule or ligand that has taken up a hydrogen.", "rates": {"about": "Rates are by transition-state theory, from each named method's energies on r²SCAN+rVV10's structures, with a value for each temperature. The spread is the range of the methods' logarithms. rev-vdW-DF2 and optB88-vdW are close kin, so their agreement shows little. Gases are ideal, with their translation, rigid rotation, symmetry number and spin. Calculated vibrations are r²SCAN+rVV10's harmonic ones, of the whole molecule and of the surface's light atoms that it engages. A small imaginary one counts as real, and any under 50 cm⁻¹ is raised to that. Estimated vibrations come from a rule of ours, which turns a gas's rigid motions into soft vibrations and is fitted to calculated ones, so their prefactors are only typical ones. On 919 calculated states, most of them outside that fit, it misses the free energy's thermal part by 12% on average (about 13-fold in a rate at 280 °C), and by far more with bulky ligands, so it's shifted to match a like calculated state where there is one. Every site is taken to cover 0.2 nm², to match the calculated one, to ignore its neighbours and to trap each molecule that strikes it while it's empty. Desorption follows from that by detailed balance. “At once” marks a constant over kT/h, about 10¹³ s⁻¹, where this theory fails and no spread is given. A reaction's rate is how fast an unreacted site is converted for good, if that were its only reaction. A product can fall back until its by-product leaves, or until a further step uses it up, which is assumed to take a second. Only the time that a site spends unreacted is counted, so a rate can exceed that step's. A reaction with no barrier, whose product lies below the bound molecule, is taken straight from the gas, with no wait as that molecule, so its rate is an upper limit. An H atom that splits off an arriving molecule on a metal is assumed not to return. The rate includes the wait for a molecule, so it can't exceed the collisions, and methods that all reach that limit may still differ on the barrier. Tunnelling, other conformers and a weakly bound molecule's free gliding are left out, so the spread isn't the whole error. These are single steps on an ideal face, and not rates of growth.", "celsius": [150, 250, 350], "pressures_Pa": {"precursor": 10}}, "surfaces": {"W(110)": {"is": "bare W(110)", "work_function_eV": {"r²SCAN+rVV10": 4.99}}, "Si₃N₄": {"is": "amorphous Si₃N₄ with 4.3 NH₂ and 4.3 NH per nm²", "note": "This is one patch of 1.2 nm² of one glass, whose sites differ from each other and from other patches'. Its top has tetrahedra that share an edge, which may be unusually reactive.", "its_form_here": "These are the values of another form of the surface, 0.02 eV below the prepared one in r²SCAN+rVV10, to which it relaxed once a molecule was taken off.", "slab's_band_edges_from_the_vacuum_eV": {"r²SCAN+rVV10": {"highest_filled": -4.76, "lowest_empty": -0.85}, "HSE06-D3(BJ)": {"highest_filled": -5.39, "lowest_empty": -0.78}}}}, "precursor_on_the_clean_surfaces": {"W(110)": {"cell": "1.13 nm², 64 atoms before the gas, 3×3 k-points and 510 eV", "whole_molecule": {"held_by": "3 bonds between its N and the face's W", "shortest_distances_Å": {"its N to the face's W": 2.27}, "its_most_stretched_bond": "Si–N, by 9%", "bader_charge_of_the_bound_molecule_e": -0.52, "binding_energy_eV": {"r²SCAN+rVV10": -2.29, "rev-vdW-DF2": -1.9, "optB88-vdW": -1.82, "spread": "0.47 eV (21%)"}, "vibrations": "calculated", "desorption": {"log10_prefactor_per_second_at_250_C": 21.7, "log10_rate_constant_per_second": {"r²SCAN+rVV10": [-4.9, 0.2, 3.6], "rev-vdW-DF2": [-0.2, 4.0, 6.8], "optB88-vdW": [0.7, 4.8, 7.4], "spread": [5.6, 4.6, 3.8]}}}, "fastest_reaction_by_r²SCAN+rVV10_at_250_C": {"equation": "SiH(NMe₂)₃ → Si(NMe₂)₃* + H*", "doubts": ["Some of these results are doubtful; see the notes after them."], "sort": "scission of its Si–H bond", "bader_charge_of_the_gas's_atoms_at_its_end_e": -0.89, "reaction_energy_eV": {"r²SCAN+rVV10": -3.76, "rev-vdW-DF2": -3.26, "optB88-vdW": -3.15, "spread": "0.61 eV (16%)"}, "vibrations": "calculated", "notes_on_the_results": {"doubts": ["No barrier was found on the path to its product, so its rate is an upper limit."]}}, "log10_rate_of_the_fastest_reaction_per_site_per_second": {"r²SCAN+rVV10": [4.3, 4.3, 4.2], "rev-vdW-DF2": [4.3, 4.3, 4.2], "optB88-vdW": [4.3, 4.3, 4.2], "spread": [0.0, 0.0, 0.0]}, "other_reactions": [{"equation": "SiH(NMe₂)₃ → SiH(NMe₂)₂* + NMe₂*", "r²SCAN+rVV10": {"top_eV": -2.09, "reaction_energy_eV": -3.45}}]}, "Si₃N₄": {"cell": "1.16 nm², 105 atoms before the gas, 1×1 k-points and 510 eV", "whole_molecule": {"held_by": "1 hydrogen bond between its N and the face's H", "shortest_distances_Å": {"its N to the face's H": 2.37}, "bader_charge_of_the_bound_molecule_e": -0.01, "binding_energy_eV": {"r²SCAN+rVV10": -0.8, "rev-vdW-DF2": -0.71, "optB88-vdW": -1.0, "HSE06-D3(BJ)": -0.93, "ωB97M-V": -0.93, "spread": "0.29 eV (36%)"}, "vibrations": "calculated", "desorption": {"log10_prefactor_per_second_at_250_C": 18.2, "log10_rate_constant_per_second": {"r²SCAN+rVV10": [10.1, 11.7, 12.7], "rev-vdW-DF2": [11.1, 12.5, "at once"], "optB88-vdW": [7.7, 9.7, 11.1], "HSE06-D3(BJ)": [8.6, 10.4, 11.6], "ωB97M-V": [8.6, 10.4, 11.7], "spread": [3.4, 2.8, null]}}}, "fastest_reaction_by_r²SCAN+rVV10_at_250_C": {"equation": "N–H* + SiH(NMe₂)₃ → N–SiH(NMe₂)₂* + HNMe₂", "sort": "exchange of its NMe₂ with the face's N–H", "lengths_at_its_top_Å": {"N–H, parting": 1.37, "H–N, forming": 1.22, "Si–N, forming": 2.29}, "barrier_eV": {"r²SCAN+rVV10": 1.28, "rev-vdW-DF2": 1.21, "optB88-vdW": 1.3, "HSE06-D3(BJ)": 1.32, "ωB97M-V": 1.42, "spread": "0.21 eV (16%)"}, "top_eV": {"r²SCAN+rVV10": 0.48, "rev-vdW-DF2": 0.5, "optB88-vdW": 0.3, "HSE06-D3(BJ)": 0.4, "ωB97M-V": 0.49, "spread": "0.20 eV (42%)"}, "reaction_energy_with_the_by_product_in_the_gas_eV": {"r²SCAN+rVV10": -0.7, "rev-vdW-DF2": -0.65, "optB88-vdW": -0.8, "HSE06-D3(BJ)": -0.9, "ωB97M-V": -0.8, "spread": "0.25 eV (36%)"}, "desorption_barrier_of_the_by_product_eV": {"r²SCAN+rVV10": 0.17, "rev-vdW-DF2": 0.13, "optB88-vdW": 0.23, "HSE06-D3(BJ)": 0.16, "ωB97M-V": 0.16, "spread": "0.10 eV (59%)"}, "vibrations": "calculated", "log10_prefactor_per_second_at_250_C": 11.5}, "log10_rate_of_the_fastest_reaction_per_site_per_second": {"r²SCAN+rVV10": [-8.4, -7.3, -6.5], "rev-vdW-DF2": [-8.6, -7.5, -6.7], "optB88-vdW": [-6.3, -5.6, -5.1], "HSE06-D3(BJ)": [-7.4, -6.5, -5.9], "ωB97M-V": [-8.6, -7.4, -6.6], "spread": [2.3, 1.9, 1.6]}, "other_reactions": [{"equation": "N–H* + SiH(NMe₂)₃ → N–Si(NMe₂)₃* + H₂", "r²SCAN+rVV10": {"top_eV": 1.04, "reaction_energy_with_the_by_product_in_the_gas_eV": -1.17}}]}}, "comparison": {"about": "These are calculated steps on ideal slabs, and no forecast of whether or where a film grows, even where the methods agree. A rule that we built on such steps called 22 of 50 published cases of selective deposition rightly (44%), where always saying “no selectivity” gets 25. What follows comes from the same states as the rates above. The precursor's uptake is how often an empty site gains it for at least a second. Where the bound molecule stays that long, every collision is assumed to count, less any that a calculated saddle before that state turns back. Otherwise it's the collisions times the chance of its likeliest reaction that leaves its central atom there. It has a range where a product can fall back or carry that atom off, or where the whole molecule, if it ignored its neighbours, would fill most sites but leaves within a second, as the further step that uses that state up takes a second or no time. Where r²SCAN+rVV10 has a by-product leave within that second, its calculated exit is the further step, and gives no range.", "log10_of_the_precursor's_uptake_on_W(110)_over_that_on_Si₃N₄": {"r²SCAN+rVV10": [12.7, 11.6, 10.8], "rev-vdW-DF2": [12.9, 11.7, 10.9], "optB88-vdW": [10.6, 9.9, 9.3], "spread": [2.3, 1.8, 1.6]}, "at_250_C": "By r²SCAN+rVV10, on W(110) the precursor is taken up by reacting (SiH(NMe₂)₃ → Si(NMe₂)₃* + H*), at about 10^4 s⁻¹. On W(110) DFT didn't search for a barrier on the way to that path's start, so the rate may be too high. On Si₃N₄ the precursor is taken up by reacting (N–H* + SiH(NMe₂)₃ → N–SiH(NMe₂)₂* + HNMe₂), at about 10^-7 s⁻¹. Its calculated uptake is at least tenfold faster on W(110) by all 3 methods."}, "run_times": {"about": "Measured hours of all the calculations that this pair draws on, most of which other records share. A card is a GPU.", "programs": ["dft", "dft", "PET-MAD-S 1.6.0", "simple-dftd3 1.7"], "r²SCAN+rVV10": {"core_hours": 296.9}, "rev-vdW-DF2": {"core_hours": 24.33}, "optB88-vdW": {"core_hours": 17.0}, "HSE06-D3(BJ)": {"core_hours": 19.73}, "ωB97M-V": {"core_hours": 27.3, "card_hours": 0.01}, "searches, and other runs": {"core_hours": 141.7, "card_hours": 0.09}}}